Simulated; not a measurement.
{"formula": "La4Ag2C", "space_group": "C2/m", "property": "relaxed structure and formation energy", "method": {"name": "r²SCAN", "program": "dft", "known_error": "On alloys and other crystals with few anions or none in our tests, it missed measured formation enthalpies by 0.05 eV per atom and volumes by 1.5% on average. Its competing phases and elements may have used any of our builds. Put on one zero, their energies agreed within 0.13 meV per atom in nine of ten, but about one magnetic run in fifty ended in another state."}, "notes": ["A learned potential took the relaxation's first steps, and DFT finished it. No distortion of lower symmetry was looked for, except any that an order of spins or orbitals brings, so the crystal may be unstable against one.", "In our tests the cohesive energies of 22 transition metals missed by 0.4 eV per atom on average, and a compound carries its elements' errors in proportion.", "The states at the Fermi level are averaged over about 0.1 eV.", "A label such as La1 counts that element's sites, in the structure's order.", "The formation energy is relative to double hcp La, fcc Ag and graphite.", "Our list of phases has no other structure of this formula, so none was compared."], "values": {"formation_energy_eV_per_atom": -0.24, "energy_above_hull_meV_per_atom": null, "cohesive_energy_eV_per_atom": 4.39, "band_gap_eV": 0.0, "states_at_fermi_level_per_eV_per_atom": 0.68, "unenhanced_sommerfeld_coefficient_mJ_per_K2_per_mol_of_atoms": 1.61, "density_g_per_cm3": 6.69, "volume_Å3_per_atom": 27.79, "magnetic_order": "antiferromagnetic", "kind_of_order_is_decided_in_this_method": true, "net_moment_μB_per_formula_unit": 0.0, "dimensions_of_bonding": 3, "is_polar": false, "nearest_neighbours_Å": {"La–C": 2.56, "Ag–Ag": 2.92}, "neighbours": {"La1": "1 C at 2.56 Å, 4 Ag (2 at 3.21 and 2 at 3.45 Å) and 6 La (2 at 3.68, 2 at 3.71 and 2 at 3.95 Å)", "La2": "2 C at 2.66 Å (96° apart), 3 Ag (1 at 3.24 and 2 at 3.30 Å) and 9 La at 3.56 to 4.05 Å", "Ag": "1 Ag at 2.92 Å and 7 La at 3.21 to 3.45 Å", "C": "6 La (2 at 2.56 and 4 at 2.66 Å) [CLa₆ octahedron, angles 84 to 96°]"}, "lowest_mixture_of_other_formulas": [{"formula": "LaAg", "space_group": "Pnma", "share_of_atoms": 0.571, "formation_energy_eV_per_atom": -0.268, "structure_is_by_analogy": true}, {"formula": "La2C", "space_group": "R-3m", "share_of_atoms": 0.429, "formation_energy_eV_per_atom": null, "structure_is_by_analogy": true}], "energy_above_that_mixture_meV_per_atom": null}, "structure": {"cell": {"a": 13.811, "b": 3.951, "c": 8.762, "beta": 125.54}, "sites": [["La", "4i", 0.0882, 0, 0.3504], ["La", "4i", 0.3531, 0, 0.9418], ["Ag", "4i", 0.3772, 0, 0.3326], ["C", "2a", 0, 0, 0]], "relaxed_in": "r²SCAN", "before_relaxation": {"source": "a calculated one from the Alexandria database", "space_group": "C2/m", "cell": {"a": 13.686, "b": 3.933, "c": 8.765, "beta": 124.36}, "sites": [["La", "4i", 0.0853, 0, 0.3424], ["La", "4i", 0.3515, 0, 0.9402], ["Ag", "4i", 0.3755, 0, 0.3348], ["C", "2a", 0, 0, 0]]}}, "notes_on_the_results": {"notes": ["The hull is built from a list of measured and predicted phases of these elements, in the same method. Most of those were relaxed by a learned potential and then loosely by DFT, which in a few left the potential's cell as it was. Unlike the crystal, the competing phases and elements weren't searched for opposed orders of spins that no one atom holds, which could lower some of them.", "Each spin is spread over several atoms or lies between them. The spin density's absolute value adds up to 1.41 μB per formula unit, and the moments within atomic spheres, without their signs, to 0.10. The state that counts as parallel spins has a net moment of 1.25 μB per formula unit. DFT often gives a metal weak moments that the real one lacks, so this one's may not be real.", "Another opposed order of its spins, which wasn't relaxed, may lie as low, and would have somewhat different moments and bands."]}, "run_times": {"relaxation_and_ground_state": ["The learned potential PET-MAD, first guess at the structure, which DFT may not use (7 atoms): 12 s on 4 vCPUs (AMD EPYC).", "r²SCAN single point, 7 runs (7 atoms): from 12 s (160 k-points, light settings) to 48 s (160 k-points, spin-polarised, light settings) on 4 vCPUs (AMD EPYC), summing to 3.9 min.", "r²SCAN single point, 4 runs: from 12 s (7 atoms, 480 k-points) to 40 s (14 atoms, 96 k-points, spin-polarised, light settings) on 16 vCPUs (AMD EPYC), summing to 1.9 min.", "r²SCAN relaxation, 2 runs (7 atoms): 15 s (225 k-points, 6 steps) and 42 s (240 k-points, spin-polarised, 7 steps) on 16 vCPUs (AMD EPYC).", "r²SCAN single point, 19 runs (spin-polarised): from 22 s (7 atoms, 80 k-points, light settings) to 19 min (14 atoms, 40 k-points, light settings) on 4 vCPUs (Intel Xeon), summing to 61 min.", "r²SCAN single point, 5 runs (14 atoms, spin-polarised): from 97 s (240 k-points) to 7.1 min (576 k-points) on 16 vCPUs (Intel Xeon), summing to 25 min.", "r²SCAN relaxation (14 atoms, 100 k-points, spin-polarised, 4 steps): 1.8 min on 16 vCPUs (Intel Xeon).", "r²SCAN single point with band energies (14 atoms, 240 k-points, bands at 340 k-points, spin-polarised): 8.2 min on 16 vCPUs (Intel Xeon).", "Together these used 15 vCPU-hours."]}}